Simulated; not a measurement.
{"step": "Ti(N(CH3)2)4* → Ti(N(CH3)2)3* + N(CH3)2*", "face": "C49-TiSi₂(021)", "about": "Part of a network of reactions for the thermal atomic layer deposition of TiSi2 on itself. The slab was cut from the crystal at rev-vdW-DF2's lattice (a = 3.537, b = 13.585, c = 3.572 Å), and is 8.6 Å thick, with its lowest 56% of atoms held and Si outermost. In rev-vdW-DF2 it had the lowest surface energy, by only 0.1%, of 34 endings of 9 low-index faces that aren't polar, each in its smallest cell, at chemical potentials midway between those of the film's equilibria with its two neighbouring solids. In rev-vdW-DF2's tests of this slab with Cl, CO and an adatom, a finer k-mesh than the energies' moved an energy of adsorption by up to 0.010 eV (0.7%), a wider cell (where the site was the same) by 0.01 eV (0.8%), and more held layers by 0.04 eV (3.3%), where the percentages are of those energies' mean size. By rev-vdW-DF2's static energies this ending would take up more Si even at the film's Si-poor limit, so a lone fragment here binds to a face that would probably be partly covered. The solid TiSi2 of a cycle's reactions is the usual form, against which this one's static energy is -0.015 eV an atom in rev-vdW-DF2. The film is taken to be this form of the crystal, though it may grow in another, or be amorphous.", "method": "Plane-wave PAW DFT in our DFT code. rev-vdW-DF2 made the structures and vibrations, from starts that learned potentials proposed, and r²SCAN+rVV10, optB88-vdW and RPBE are single points on those structures. optB88-vdW is close kin to rev-vdW-DF2, so their agreement shows little, and RPBE has no dispersion, so it binds large fragments too weakly. A star marks what is adsorbed. Each fragment is alone in its cell on a clean face, where a film that grows is crowded and rough. Energies are electronic, with no zero-point energy unless they say so. The slab is Ti42Si84, with its lowest 70 atoms held, in a cell of 1.90 nm² by 27.5 Å, with a dipole correction. Its k-mesh is 2×2 shifted for structures and 2×2 shifted for energies, which are extrapolated from a Gaussian smearing of 0.2 eV. Each energy had a search for lower electronic states. rev-vdW-DF2's also tested for a magnet, and the other methods have spin only where it found one. Wavenumbers are with the slab held still, so by the reduced mass the stretch of a bond to one of its atoms is too low, by up to about half where that atom is much the lighter. Reactants and products are each at their lowest found, and apart, from runs that aren't among those timed here. For a metal complex that any cycle doses, a whole silane, H2, O2, O3 and N2O, that is only among the forms in which it lands from the gas. Free molecules and solids were relaxed in rev-vdW-DF2 too, in cells and meshes of their own, and each method has one cutoff for them and the slab. Atoms count as bonded within 1.22 times the sum of their covalent radii plus 0.1 Å, and hollows of different stacking aren't told apart.", "search": "The learned potential PET-MAD began 18 scans and 40 guesses with the bonds half made, and refined the lowest, which it also tried at 24 other places. Another learned potential climbed from 32 copies of the lowest tops. DFT tried 2 of the lowest paths, and a lower one may exist. Moves between sites and conformers are taken to be faster than the step. One calculator jumped between all these structures, which is the likely cause of any warning on its trajectory's energy.", "known_errors": ["Against 15 barriers of small molecules on Ru, Rh, Ir and NiAl, derived from measurements (three are those of functionals that match molecular beams, one of them RPBE), the mean absolute error was 0.41 eV (46% of the mean size) in rev-vdW-DF2, 0.50 (55%) in r²SCAN+rVV10, 0.35 (39%) in optB88-vdW and 0.16 (18%) in RPBE. On average rev-vdW-DF2 put the 7 from the gas 0.56 eV (77%) too low, the 5 splittings on the surface 0.29 eV (31%) too low and the 3 recombinations 0.28 eV (22%) too high. In rev-vdW-DF2, 29 differences between them of over 0.2 eV (0.87 on average) were 58% off, and 86% had the right sign. So rev-vdW-DF2 missed our pass mark (0.2 eV and 25%, with differences under 50% off and 85% right in sign). RPBE met it. Trends between faces are barely tested. No measured case had a halogen, a precursor or a large ligand, or was on Mo or a silicide.", "In all 26 whole reactions that were checked against tabulated enthalpies (of metal halides, carbonyls and RuO₄), all four methods put the way from the gaseous precursor to the film too far uphill, by a mean 1.6 to 1.9 eV a molecule (47% to 57% of the mean size). Their spread doesn't show this error, and how it's shared among the steps is unknown.", "A random 162 steps were searched again on PET-MAD alone, about three times as hard and from another seed. In rev-vdW-DF2 its top was over 0.1 eV lower (about 14% of a typical barrier) in 24, and that much higher in 11. Only 10 of the lower ones were converged saddles that lead to the products, and those were at most 0.5 eV lower.", "As a test of the program alone, VASP made r²SCAN+rVV10 single points on the same structures for 1099 steps of smaller fragments without spin. Its barriers differed from our DFT code's by a mean 0.004 eV (0.6% of their mean size), and by at most 0.03."], "outcome": "The top is a saddle that was converged on DFT's forces, with a negative curvature along its mode. DFT relaxations from its two sides gave the structures before and after it. Those could stop at 0.05 eV/Å, so either may be a shelf and no true minimum.", "top_above_the_reactants_eV": {"rev-vdW-DF2": 0.37, "r²SCAN+rVV10": 0.41, "optB88-vdW": 0.35, "RPBE": 0.25, "range": "0.16 eV, 46% of their mean size (0.06 eV without RPBE)"}, "top_above_the_free_molecule_eV": {"rev-vdW-DF2": -1.39, "r²SCAN+rVV10": -1.65, "optB88-vdW": -1.46, "RPBE": 1.02, "range": "2.67 eV, 193% of their mean size (0.26 eV without RPBE)", "signs": "differ, but only by RPBE's"}, "reaction_energy_eV": {"rev-vdW-DF2": -1.18, "r²SCAN+rVV10": -1.23, "optB88-vdW": -1.07, "RPBE": -1.08, "range": "0.16 eV, 14% of their mean size (0.16 eV without RPBE)", "signs": "agree"}, "rates": {"about": "By transition-state theory, at kT/h over the highest in free energy of the top and the two sides, with no tunnelling, diffusion or count of equivalent paths. Where two fragments meet, a constant is per site, and is to be multiplied by both coverages. The adsorbate's atoms vibrate harmonically on a rigid slab, with imaginary modes and those under 50 cm⁻¹ raised to that, which understates the entropy of what is loosely bound.", "°C": [200, 300, 400], "forward": {"rev-vdW-DF2_zero_point_change_to_the_top_eV": -0.01, "rev-vdW-DF2_prefactor_over_the_top_at_300_°C_per_s": "6.8e+12", "log10_rate_constant_per_s": {"rev-vdW-DF2": [9.0, 9.7, 10.2], "r²SCAN+rVV10": [8.5, 9.3, 9.9], "optB88-vdW": [9.2, 9.9, 10.3], "RPBE": [10.2, 10.7, 11.1], "range": [1.7, 1.4, 1.2], "range_without_RPBE": [0.7, 0.6, 0.4]}}, "backward": {"rev-vdW-DF2_zero_point_change_to_the_top_eV": 0.02, "rev-vdW-DF2_prefactor_over_the_top_at_300_°C_per_s": "4.5e+12", "log10_rate_constant_per_s": {"rev-vdW-DF2": [-4.0, -1.1, 0.9], "r²SCAN+rVV10": [-5.1, -2.0, 0.2], "optB88-vdW": [-2.7, 0.0, 1.8], "RPBE": [-1.8, 0.7, 2.5], "range": [3.3, 2.7, 2.3], "range_without_RPBE": [2.4, 2.0, 1.6]}}, "from_the_gas": {"about": "Of an ideal gas that is trapped at every collision, and then either leaves or takes this step, on 15 sites a nm².", "collisions_per_site_and_s_at_10_Pa": [5400.0, 4900.0, 4500.0], "log10_chance_per_collision": {"rev-vdW-DF2": [0.0, -0.1, -1.1], "r²SCAN+rVV10": [0.0, 0.0, -0.1], "optB88-vdW": [0.0, 0.0, -0.7], "RPBE": [-22.9, -20.7, -19.1], "range": [22.9, 20.7, 19.0], "range_without_RPBE": [0.0, 0.1, 1.0]}}}, "in_rev-vdW-DF2": {"apart": {"Ti(N(CH3)2)4*": "Ti to 1 Si; N to 1 Si (×2)", "Ti(N(CH3)2)3*": "Ti to 3 Si and 1 Ti; N to 1 Si (×2)", "N(CH3)2*": "N to 1 Si and 1 Ti"}, "along_the_path": {"before": {"eV_against_the_top_on_the_structures_mesh": -0.37, "parting_Ti1–N15_Å": 2.32, "bonded": "Ti to 1 Ti; N to 1 Si (×2)"}, "top": {"eV_against_the_top_on_the_structures_mesh": 0.0, "parting_Ti1–N15_Å": 3.26, "bonded": "Ti to 2 Si and 1 Ti; N to 1 Si (×2)"}, "after": {"eV_against_the_top_on_the_structures_mesh": -0.62, "parting_Ti1–N15_Å": 4.05, "bonded": "Ti to 2 Si and 1 Ti; N to 1 Si; N to 1 Si and 1 Ti"}}, "at_the_top": {"bonds_to_the_slab_Å": {"Ti1–Si(s)": [2.86, 3.06], "Ti1–Ti(s)": [3.16], "N6–Si(s)": [1.93], "N15–Si(s)": [1.78]}, "own_bonds_Å": {"Ti1–N6": 2.13, "C2–N6": 1.49, "N6–C7": 1.48, "C11–N15": 1.47, "N15–C16": 1.46, "Ti1–N24": 1.93, "C20–N24": 1.46, "N24–C25": 1.46, "Ti1–N33": 1.93, "C29–N33": 1.46, "N33–C34": 1.45}, "bader_charge_e": -0.61, "bader_charges_e": {"Ti1": 1.7, "C2": 0.28, "N6": -1.34, "C7": 0.3, "C11": 0.3, "N15": -1.43, "C16": 0.33, "C20": 0.31, "N24": -1.09, "C25": 0.33, "C29": 0.33, "N33": -1.1, "C34": 0.33}, "work_function_eV": {"clean": 4.95, "with_it": 3.78}, "d_band_centre_of_the_bonded_atoms_when_clean_eV": 1.01, "largest_move_of_a_slab_atom_Å": 0.21, "wavenumbers_cm-1": "104i 37 58 65 91 97 116 122 126 135 154 177 182 193 199 215 221 223 239 253 260 269 281 290 294 305 312 318 333 345 359 362 388 395 437 485 530 544 558 880 922 932 935 1005 1019 1029 1035 1048 1052 1069 1071 1093 1097 1098 1105 1111 1114 1124 1126 1198 1212 1221 1227 1375 1379 1382 1386 1398 1401 1402 1405 1407 1411 1413 1419 1421 1424 1427 1432 1437 1439 1442 1443 1450 1452 1462 1465 2862 2862 2870 2872 2876 2882 2900 2906 2907 2910 2915 2918 2927 2954 2963 2985 2996 3009 3011 3017 3019 3022 3042 3049", "structure_Å": "Ti1 0.00 0.00 1.92; C2 1.02 2.88 2.50; H3 1.94 2.43 2.11; H4 0.96 3.92 2.16; H5 1.05 2.87 3.60; N6 -0.17 2.12 2.04; C7 -1.37 2.68 2.71; H8 -1.39 3.78 2.59; H9 -1.34 2.44 3.78; H10 -2.29 2.27 2.28; C11 -0.49 -3.48 1.96; H12 -0.49 -3.23 3.03; H13 -1.32 -2.95 1.46; H14 -0.67 -4.57 1.89; N15 0.80 -3.11 1.38; C16 1.86 -3.74 2.16; H17 2.86 -3.44 1.80; H18 1.81 -4.84 2.09; H19 1.76 -3.45 3.22; C20 -2.92 -0.24 2.78; H21 -3.08 0.37 1.88; H22 -3.37 0.28 3.65; H23 -3.47 -1.19 2.62; N24 -1.50 -0.50 3.02; C25 -1.38 -1.20 4.29; H26 -0.35 -1.53 4.48; H27 -2.03 -2.10 4.29; H28 -1.71 -0.57 5.14; C29 1.32 0.38 4.45; H30 1.43 -0.38 5.25; H31 2.10 1.14 4.62; H32 0.34 0.85 4.57; N33 1.48 -0.24 3.13; C34 2.82 -0.77 3.02; H35 3.57 0.04 3.06; H36 2.96 -1.31 2.08; H37 3.04 -1.47 3.86; Ti(s) 0.43 -0.06 -1.21; Si(s) -1.98 -0.80 -0.28; Si(s) -0.22 2.21 0.11; Si(s) 1.08 -2.49 -0.27"}}, "notes": ["Ti(N(CH3)2)4* is taken as it lands from the gas, with no full bond from its Ti to the slab. A form with one may be much lower, and may be the one in which it lands on another face.", "Whatever has over nine atoms other than H is in a wider cell than the rest. Each energy is taken against its own cell's clean slab.", "In RPBE the reactant lies above the free molecule at this structure, so that method's rates here mean little."], "run_times": ["a search for a fragment's poses with the learned potential PET-MAD (163 atoms): 1,872 s on 16 vCPUs (AMD EPYC).", "a search for a step's saddles with the learned potential PET-MAD (163 atoms): 3,403 s on 16 vCPUs (AMD EPYC).", "rev-vdW-DF2 search for a saddle and its ends in our DFT code, with the learned potential PET-MAD choosing the steps (163 atoms): 1,520 s on 16 vCPUs (AMD EPYC).", "rev-vdW-DF2 relaxation of a slab in our DFT code (126 atoms): 64 s on 16 vCPUs (AMD EPYC).", "rev-vdW-DF2 single point on a slab in our DFT code, with a search for lower electronic states, 3 runs (126 to 163 atoms): 142 to 301 s each on 16 vCPUs (AMD EPYC, Intel Xeon).", "r²SCAN+rVV10 single point on a slab in our DFT code, with a search for lower electronic states, 2 runs (126 to 163 atoms): 160 to 318 s each on 16 vCPUs (AMD EPYC, Intel Xeon).", "optB88-vdW single point on a slab in our DFT code, with a search for lower electronic states, 2 runs (126 to 163 atoms): 53 to 140 s each on 16 vCPUs (AMD EPYC, Intel Xeon).", "RPBE single point on a slab in our DFT code, with a search for lower electronic states, 2 runs (126 to 163 atoms): 38 to 57 s each on 16 vCPUs (AMD EPYC).", "searches for saddles and their ends with a learned potential, and not DFT (163 atoms): 21 s on one shared H100.", "rev-vdW-DF2 force constants of an adsorbate by finite differences in our DFT code, 7 runs (163 atoms): 827 to 1,684 s each on 16 vCPUs (AMD EPYC)."]}